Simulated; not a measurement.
{"formula": "Fe2PdPt9", "space_group": "P4/mmm", "property": "magnetic ground state among collinear orders", "method": {"name": "r²SCAN", "program": "dft", "known_error": "On metals of V to Ni other than oxides and halides in our tests, it told rightly whether a magnet has a net moment or is an antiferromagnet in 82 of 96, made strong magnets' net moments 14% too large on average, and gave moments to 13 of 22 that have no magnetic order. Its competing phases and elements may have used any of our builds. Put on one zero, their energies agreed within 0.13 meV per atom in nine of ten, but about one magnetic run in fifty ended in another state."}, "notes": ["The moments are spins alone, and a site's is that within a sphere whose radius is about 0.4 of its atom's shortest bond.", "A label such as Pt1 counts that element's sites, in the structure's order.", "The values with spin–orbit coupling rest on a further run, with no atom moved and the spins started along c. All the others leave it out.", "Moments that are too large can reverse the polarisation's sign, as they do in iron.", "In our tests r²SCAN made most magnetic metals' net moments too large, a few by over half. A weak moment can be several times too large, and even a large one may not be real."], "caution": "Some of these results are doubtful; see the notes after them.", "structure": {"cell": {"a": 3.908, "c": 11.651}, "sites": [["Fe", "2g", 0, 0, 0.3304], ["Pd", "1a", 0, 0, 0], ["Pt", "1c", 0.5, 0.5, 0], ["Pt", "2e", 0, 0.5, 0.5], ["Pt", "2h", 0.5, 0.5, 0.3364], ["Pt", "4i", 0, 0.5, 0.1731]], "relaxed_in": "r²SCAN", "starting_structure": "a calculated one from the Alexandria database"}, "values": {"magnetic_order": "ferromagnetic", "kind_of_order_is_decided_in_this_method": true, "net_moment_μB_per_formula_unit": 10.07, "magnetisation_T": 0.66, "site_moments_μB": {"Fe": 3.54, "Pd": 0.09, "Pt1": 0.31, "Pt2": 0.4, "Pt3": 0.36, "Pt4": 0.35}, "spin_polarisation_at_fermi_level_percent": -2, "with_spin_orbit": {"sizes_of_spin_moments_μB": {"Fe": 3.53, "Pt": {"from": 0.25, "to": 0.37}}, "net_spin_moment_μB_per_formula_unit": 9.67}, "without_it_on_the_same_k_points": {"sizes_of_spin_moments_μB": {"Fe": 3.55, "Pt": {"from": 0.27, "to": 0.39}}, "net_spin_moment_μB_per_formula_unit": 9.86}, "list_of_orders": [{"order": "parallel spins", "energy_meV_per_magnetic_atom": 0}, {"order": "spins opposed in none of the Fe–Fe pairs at 3.91 Å, all at 3.95 Å and none at 7.70 Å", "energy_meV_per_magnetic_atom": 18.3}, {"order": "spins opposed in none of the Fe–Fe pairs at 3.91 Å, none at 3.95 Å and all at 7.70 Å", "energy_meV_per_magnetic_atom": 49}, {"order": "spins opposed in 1/4 of the Fe–Fe pairs at 3.91 Å, none at 3.95 Å and none at 7.70 Å", "energy_meV_per_magnetic_atom": 54}, {"order": "spins opposed in all of the Fe–Fe pairs at 3.91 Å, none at 3.95 Å and none at 7.70 Å", "energy_meV_per_magnetic_atom": 93}]}, "ground_state": {"method": "r²SCAN", "program": "dft", "energy_above_hull_meV_per_atom": 0}, "notes_on_the_results": {"notes": ["By their coarse meshes of k-points, the list's energies can be several meV off.", "The polarisation is averaged over about 0.1 eV, and is negative since it favours the minority spin.", "This is the lowest state found from 15 collinear starts. The list's distances and energies, per Fe, are from rougher runs with fewer k-points, on the structure relaxed from parallel spins. With the two compared states relaxed and with the full k-points, the best other state lies 16.3 meV per Fe higher. The list leaves out further states, from +54 up."]}}